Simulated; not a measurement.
{"formula": "V2N", "space_group": "Pbcn", "property": "band gap", "method": {"name": "HSE06, without phonons or spin–orbit coupling", "program": "dft", "known_error": "In our tests HSE06 closed several narrow gaps, of up to 0.3 eV, and an optical one of 0.75 eV. A zero can also be false where the real crystal has a lower symmetry."}, "notes": ["The calculation keeps the crystal's symmetry, so it could miss a gap that needs orbitals or charges to order, or atoms to pair."], "structure": {"cell": {"a": 4.489, "b": 5.681, "c": 4.855}, "sites": [["V", "8d", 0.2441, 0.1212, 0.0811], ["N", "4c", 0, 0.3753, 0.25]], "relaxed_in": "r²SCAN", "starting_structure": "a calculated one from the Alexandria database"}, "values": {"band_gap_eV": 0.0}, "ground_state": {"method": "r²SCAN", "program": "dft", "energy_above_hull_meV_per_atom": 0, "band_gap_eV": 0.0, "magnetic_order": "none"}, "run_times": {"this_property": ["HSE06 single point with band energies (12 atoms, 108 k-points, bands at 9 k-points): 2.2 min on 16 vCPUs (AMD EPYC).", "HSE06 single point (12 atoms, 108 k-points): 37 s on 16 vCPUs (AMD EPYC).", "Together these used 45 vCPU-minutes."]}}